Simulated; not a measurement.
{"formula": "LaYAs2", "space_group": "P4/mmm", "property": "optical response and colour of a metal", "method": {"name": "r²SCAN+rVV10", "program": "dft", "known_error": "In our tests on 21 metals, its reflectance near 633 nm missed the measured one by 4 percentage points in the median, but by 19 to 28 in copper, TiN and AuAl₂, and in an earlier test by 38 in VN."}, "notes": ["The spectrum is that of independent particles, without local fields or spin–orbit coupling. The free electrons' damping isn't calculated, but taken as 0.1 eV. The transitions between bands are smeared by 0.1 eV, and their lifetimes, which would smooth peaks and dips, are left out.", "A reflectance is a flat surface's at normal incidence, and the colour is that of its mirror reflection in daylight. They and ε are means over polarisations. The film is free-standing and has that mean ε, and the sunlight is AM1.5G. The sphere is far smaller than the wavelength, and a value for a range is a mean over photon energy. The dip is the lowest clear local minimum from 390 to 750 nm, and its place is only rough.", "r²SCAN+rVV10 misplaces the f levels of La, so the transitions from or to them are unreliable."], "caution": "Some of these results are doubtful; see the notes after them.", "structure": {"cell": {"a": 4.248, "c": 5.998}, "sites": [["La", "1a", 0, 0, 0], ["Y", "1d", 0.5, 0.5, 0.5], ["As", "1b", 0, 0, 0.5], ["As", "1c", 0.5, 0.5, 0]], "relaxed_in": "r²SCAN+rVV10", "starting_structure": "a calculated one from the Alexandria database"}, "values": {"unscreened_plasma_energy_of_free_electrons_eV": null, "polarisation_of_plasmon_and_onset": "none, as they are those of the mean ε", "lowest_plasmon_eV": null, "interband_onset_eV": null, "reflectance_percent": {"450 nm": 35, "550 nm": 33, "633 nm": 35, "650 nm": 35}, "permittivity_at_633_nm": {"ε1": 8.5, "ε2": 9.0}, "dip_in_reflectance": {"wavelength_nm": 540, "reflectance_percent": 33}, "interband_ε2": {"0.5 eV": 5.6, "0.75 eV": 8.7, "1 eV": 9.3, "1.25 eV": 8.9, "1.5 eV": 9.3, "2 eV": 8.8, "3 eV": 9.4, "5 eV": 10}, "colour_CIELAB": {"L*": 65, "a*": 2, "b*": -2, "C*": 2}, "sunlight_absorbed_by_an_opaque_piece_percent": 64, "daylight_through_a_10_nm_film_percent": 44, "width_of_hyperbolic_range_eV": 0.0, "absorption_of_a_small_sphere_in_water_um2_per_um3": {"400 to 700 nm": 11, "700 to 1350 nm": 4.3}, "mean_interband_ε2_from_800_to_2500_nm": 8.7}, "ground_state": {"method": "r²SCAN+rVV10", "program": "dft", "energy_above_hull_meV_per_atom": 48, "magnetic_order": "none"}, "notes_on_the_results": {"notes": ["In this method it is a semimetal, whose few free carriers depend on how the Fermi level is smeared. Their plasma energy comes out about 1.0 eV (0.9 across c and 1.1 along c), which is too rough to count as a value, and the plasmon gets none either.", "Up to 8 eV, the mean ε₂ of the transitions between bands has local peaks of 10 at 1.7 eV, 11 at 3.8 eV and 9.2 at 6.0 eV. It is already over 1 at 0.3 eV, the lowest energy that is looked at, so no onset is given.", "The absorption of a small sphere of it in water has no strong, clear peak between 0.5 and 5 eV, but rises to 46 μm² per μm³ by 5 eV. The sphere's plasmon needs ε₁ near −3.5 and a small ε₂.", "From 5.96 eV to 6.40 eV, ε₁ is negative for one polarisation and positive for another, and that is the widest of several such stretches. But to count as hyperbolic it has to be larger in size than ε₂ in both, and no such range is 0.05 eV wide. Within that stretch it comes nearest at 6.07 eV, where ε is 0.95 + 8.1i across c and −1.4 + 12i along c.", "The remaining notes are on the crystal's structure and ground state.", "Another structure of this formula, one from Alexandria in space group R-3m, lies 36 meV per atom below the crystal."]}, "run_times": {"this_property": ["r²SCAN+rVV10 single point with independent-particle optics (4 atoms, 490 k-points, 245-point k-mesh for the optics, 75 bands, k·p interpolation between the k-points): 44 s on 4 vCPUs (Intel Xeon)."]}}